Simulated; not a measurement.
{"formula": "BaZr(BO3)2", "space_group": "R-3", "property": "band gap under pressure", "method": {"name": "r²SCAN, from cells of slightly less and more volume with the shape and atoms relaxed, at 0 K", "program": "dft", "known_error": "In our tests of r²SCAN on nine mostly stiff crystals without moments, the gap's dE/d ln V was on average 1.0 eV from the measured one and its dE/dP 7 meV per GPa, though a soft crystal's error per GPa can be many times that."}, "notes": ["The remaining notes are on the crystal's structure and ground state.", "The gap in r²SCAN is typically 20 to 30% too narrow, by our tests."], "caution": "Some of these results are doubtful; see the notes after them.", "structure": {"cell": {"a": 5.182, "c": 16.957}, "sites": [["Ba", "3a", 0, 0, 0], ["Zr", "3b", 0, 0, 0.5], ["B", "6c", 0, 0, 0.2384], ["O", "18f", 0.0345, 0.4619, 0.9066]], "relaxed_in": "r²SCAN", "starting_structure": "a calculated one from the Alexandria database"}, "values": {"gap_slope_with_pressure_meV_per_GPa": 11.8, "gap_slope_with_log_volume_eV": -1.0, "least_direct_gap_slope_with_log_volume_eV": -1.0, "hydrostatic_bulk_modulus_GPa": 84.7}, "ground_state": {"method": "r²SCAN", "program": "dft", "energy_above_hull_meV_per_atom": 0, "band_gap_eV": 4.88, "magnetic_order": "none"}, "notes_on_the_results": {"notes": ["With 2% less and more volume (steps of 0.02 in ln V), and the shape and atoms relaxed, the pressure changes by +1.76 and −1.62 GPa, which is a bulk modulus of 84.7 GPa. Each 1% of volume changes a by 0.09% and c by 0.82%.", "The r²SCAN gap changes by +19 meV when squeezed and by −21 meV when stretched, so dE/d ln V is −1.00 eV and dE/dP is 11.8 meV per GPa.", "The gap stays direct, so the least direct gap has nearly the same slope.", "A slope of under 1 eV in the volume is within the method's error, so even its sign is unsure."]}, "run_times": {"this_property": ["r²SCAN relaxation in a fixed cell, 5 runs (10 atoms, 320 k-points): from 6 s (1 step) to 9 s (2 steps) on 16 vCPUs (AMD EPYC), summing to 41 s.", "r²SCAN single point with band energies, 3 runs (10 atoms, 81 k-points, bands at 51 k-points): 11 to 13 s each on 4 vCPUs (AMD EPYC), summing to 37 s.", "Together these used 13 vCPU-minutes."]}}